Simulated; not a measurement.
{"molecule": "IrF2Cl", "what": "The cross section and rate for the ionisation of chlorodifluoroiridium by electrons, with its polarisability, in the gas", "formula": "ClF2Ir", "about": "Each species is calculated as one molecule in vacuum, in its lowest form found. Molecules are chosen to fill series, and some have never been made.", "series": ["The ions of MF2Cl, in the gas", "The ions of IrClX2, in the gas", "The ions of IrF2X, in the gas", "The ions of IrFₙCl, in the gas", "The ions of IrF₃₋ₙClₙ, in the gas", "The ions of IrF2Clₙ, in the gas"], "method": {"structure": "The lowest form found of the neutral, a triplet, from starts that the learned potential OrbMol-v2 proposed. It was relaxed in ωB97X-D3(BJ), in PySCF.", "cross_section": "The binary-encounter-Bethe (BEB) model of Kim and Rudd (Phys. Rev. A 50, 3954), a formula with no fitted constant, on the binding and kinetic energies of Hartree–Fock orbitals from PySCF 2.15.1. Those are in def2-TZVP. The level with the largest share (92%) of the orbital that ωB97X-D3(BJ)'s ion lacks is moved to ωB97M-V's vertical ionisation energy, as is any that lies above that, and the others keep Hartree–Fock's energies, which are often too deep. The rates depend strongly on those levels, so they're rougher than the peak. It's the total over all the ions that a collision gives, but leaves out excitation followed by autoionisation. Orbitals of like energies are listed together. Atoms beyond Ne have that basis uncontracted, and SBKJC core potentials, after Huo and Kim (Chem. Phys. Lett. 319, 576). Ionisation from those cores is left out.", "on_G₀W₀'s_levels": "The same sum, on ωB97X-D3(BJ)'s orbitals in that basis, with their binding energies from PySCF's G₀W₀ (density-fitted, by analytic continuation), and with no level moved. Each estimates a band of the photoelectron spectrum, without spin–orbit coupling, though beyond about 20 eV a real band often breaks up into satellites. Levels that DFT puts deeper than 40 eV only keep DFT's energies, and are marked so. A level's make-up is Löwdin's, in the free atoms' orbitals. Each spin has levels of its own, which only roughly stand for the ion's multiplets.", "dipole_and_polarisability": "ωB97M-V without its VV10 term, in PySCF, with all electrons in x2c-TZVPPall and diffuse functions. The polarisability is the electronic part alone, from the dipole in small static fields."}, "checks_against_measurements": ["On 1 measured peak cross section of a transition metal's compound, BEB on Hartree–Fock's levels is off by 0.30 Å² (2.0%), but that is too few to judge. BEB on G₀W₀'s levels is off by 9.7%.", "The rates, and the cross sections away from the peak, aren't checked.", "On 23 measured first photoelectron bands of transition metals' compounds (mostly closed shells), G₀W₀ is off by a mean of 0.25 eV (2.6%) and at most 0.7 eV, which passes the limit of 5% that was set beforehand. Their deeper levels aren't checked.", "On 16 measured polarisabilities (of hydrides, halides, three metallocenes and OsO4), ωB97M-V is off by a mean of 0.31 Å³ (3.6%), which passes the limit of 6% that was set beforehand, as do its trends. It had no case like this one, so this counts as unchecked."], "vertical_ionisation_energy_eV": {"ωB97M-V": 10.62, "PBE0-D3(BJ)": 10.42, "r²SCAN-D4": 10.14, "B2GP-PLYP-D3(BJ)": 10.41, "CCSD(T)": 10.52}, "Hartree–Fock_orbitals_[binding_eV,kinetic_eV,electrons]": [[11.8, 43.1, 1, "moved to the ionisation energy"], [12.3, 36.2, 1], [12.4, 51.4, 1], [12.7, 38.1, 1], [13.1, 28.1, 1], [13.1, 44.6, 1], [14.5, 84.2, 1], [15.2, 42.2, 1], [15.4, 75.2, 1], [15.6, 31.2, 1], [16.2, 50.8, 1], [16.5, 43.4, 1], [17.4, 81.4, 3], [17.8, 80.8, 2], [18.2, 74.3, 1], [18.5, 83.3, 2], [20.2, 70.4, 1], [20.7, 77.2, 2], [20.9, 67.2, 1], [29.9, 16.0, 2], [42.6, 106.3, 3], [43.4, 104.1, 1], [68.5, 60.8, 3], [72.2, 60.4, 2], [73.6, 60.3, 1], [116.6, 46.2, 1], [119.7, 45.6, 1], [715.7, 1013.4, 4]], "BEB_cross_section_Å²": {"12 eV": 0.0664, "15 eV": 0.606, "20 eV": 2.19, "30 eV": 5.14, "50 eV": 7.97, "70 eV": 8.91, "100 eV": 9.15, "200 eV": 7.89, "500 eV": 4.98, "1000 eV": 3.11}, "its_peak": {"eV": 94, "Å²": 9.16}, "BEB_rate_coefficient_for_Maxwellian_electrons_m³_per_s": {"kT = 2 eV": {"value": 8.8e-17, "with_the_methods'_highest_and_lowest_ionisation_energies": [8.8e-17, 1e-16]}, "kT = 3 eV": {"value": 9.5e-16, "with_the_methods'_highest_and_lowest_ionisation_energies": [9.5e-16, 1e-15]}, "kT = 5 eV": {"value": 7.9e-15, "with_the_methods'_highest_and_lowest_ionisation_energies": [7.9e-15, 8.1e-15]}, "kT = 10 eV": {"value": 5e-14, "with_the_methods'_highest_and_lowest_ionisation_energies": [5e-14, 5.1e-14]}}, "on_G₀W₀'s_levels": {"G₀W₀_levels_[binding_eV,kinetic_eV,electrons,make-up]": [[10.2, 48.9, 1, "54% Ir 5d, 45% Cl 3p"], [10.5, 49.8, 1, "74% Ir 5d"], [10.9, 45.1, 1, "56% Cl 3p, 43% Ir 5d"], [11.0, 60.5, 1, "43% Cl 3p, 39% Ir 5d"], [11.2, 50.0, 1, "71% Ir 5d"], [11.4, 83.2, 1, "64% Ir 5d, 35% F 2p"], [12.3, 34.6, 1, "82% Cl 3p"], [13.2, 54.3, 1, "51% Cl 3p, 33% F 2p"], [13.3, 35.4, 1, "55% Cl 3p, 44% Ir 5d"], [13.7, 40.0, 1, "55% Ir 5d, 44% Cl 3p"], [14.7, 43.4, 1, "55% Cl 3p, 24% F 2p"], [15.0, 37.1, 1, "59% Cl 3p, 26% Ir 5d"], [15.0, 81.4, 1, "97% F 2p"], [15.1, 70.0, 1, "73% F 2p"], [15.7, 74.9, 1, "82% F 2p"], [15.8, 84.9, 4, "96% F 2p"], [16.2, 69.8, 1, "70% F 2p, 25% Ir 5d"], [16.9, 71.0, 1, "65% F 2p, 35% Ir 5d"], [17.4, 66.3, 1, "52% F 2p, 43% Ir 5d"], [18.0, 78.8, 1, "73% F 2p"], [18.4, 78.7, 1, "72% F 2p, 20% Ir 5d"], [25.6, 16.2, 2, "91% Cl 3s"], [36.6, 107.8, 3, "94% F 2s"], [37.3, 104.9, 1, "87% F 2s"], [61.5, 60.9, 2, "100% Ir 5p", "DFT's"], [62.7, 60.8, 3, "99% Ir 5p", "DFT's"], [64.5, 60.5, 1, "98% Ir 5p", "DFT's"], [105.9, 46.9, 2, "99% Ir 5s", "DFT's"], [674.4, 1012.9, 4, "100% F 1s", "DFT's"]], "BEB_cross_section_Å²": {"12 eV": 0.281, "15 eV": 1.24, "20 eV": 3.56, "30 eV": 7.04, "50 eV": 10.2, "70 eV": 11.1, "100 eV": 11.2, "200 eV": 9.47, "500 eV": 5.89, "1000 eV": 3.65}, "its_peak": {"eV": 87, "Å²": 11.3}, "BEB_rate_coefficient_for_Maxwellian_electrons_m³_per_s": {"kT = 2 eV": 1.9e-16, "kT = 3 eV": 1.8e-15, "kT = 5 eV": 1.3e-14, "kT = 10 eV": 7e-14}, "agreement": "Its first level, at 10.23 eV, is 3% below ωB97M-V's vertical ionisation energy without its spin–orbit shift. Its peak is 23% above that on Hartree–Fock's levels, and its rate at kT = 3 eV is 84% above theirs."}, "in_ωB97M-V": {"dipole_moment_D": 1.44, "mean_polarisability_Å³": 7.75}, "atoms_in_ωB97X-D3(BJ)_Å": "Ir 0.000 0.000 0.000; F -0.526 -0.782 -1.579; F 0.041 0.592 1.740; Cl 1.942 0.759 -0.647", "run_times": ["ωB97X-D3(BJ) relaxations of a neutral species, with its vibrations, and its single points in four functionals and with spin–orbit coupling, and its ions at that structure, its Hartree–Fock orbitals and its dipole in small fields, in PySCF (4 atoms): 1,879 s on 4 vCPUs (Intel Xeon).", "ωB97X-D3(BJ) single points of a neutral and its cation, with the neutral's Hartree–Fock orbitals and G0W0 levels, in PySCF (4 atoms): 37 s on 4 vCPUs (AMD EPYC)."]}